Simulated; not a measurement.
{"material": "amorphous In₅₁Sn₂₉Zn₁₂Ge₈ oxide", "nominal_atomic_percent": {"Ge": 3.05, "In": 19.43, "O": 61.9, "Sn": 11.05, "Zn": 4.57}, "how_its_cells_were_made": "The learned potential PET-MAD-S 1.6 cooled 6 melts of about 100 atoms (starting temperature 3300 to 4000 K) at 73 to 88 K/ps, with its pressure corrected to DFT's, to 45% of their starting temperature, and then to 300 K in a few ps. VASP, in r²SCAN+rVV10 without spin, then relaxed each glass's atoms and volume at 0 K. Springs kept the hot anions from pairing. So fast a quench leaves more disorder than a real glass has, and the composition may really crystallise or unmix.", "cell": "Number 5 of 6. One cell's values scatter about the glass's.", "atoms_in_the_cell": {"Ge": 3, "In": 20, "O": 63, "Sn": 11, "Zn": 5}, "structure": {"method": "A learned potential's quench, last relaxed in r²SCAN+rVV10 by our DFT code.", "cubic_cell_side_angstrom": 10.946, "positions_angstrom": {"Ge": [[3.35, 3.03, 0.38], [4.53, 5.89, 0.24], [6.39, 5.48, 8.31]], "In": [[8.99, 7.89, 3.54], [9.75, 5.41, 8.17], [6.52, 0.12, 7.13], [6.56, 0.7, 0.14], [3.95, 1.76, 8.72], [8.17, 4.02, 10.86], [9.09, 0.73, 9.03], [0.96, 3.2, 9.62], [9.27, 1.14, 5.5], [7.3, 6.4, 5.7], [2.94, 5.72, 8.52], [9.68, 8.81, 6.56], [0.03, 10.15, 2.82], [8.69, 2.22, 2.71], [0.04, 5.51, 0.83], [3.05, 10.58, 3.41], [1.34, 0.61, 6.74], [2.19, 7.85, 0.95], [5.29, 2.74, 2.45], [3.98, 1.88, 5.42]], "O": [[9.65, 8.82, 1.9], [10.41, 7.31, 7.77], [5.99, 9.92, 1.46], [3.19, 2.29, 2.02], [0.06, 2.39, 6.04], [8.06, 8.28, 5.36], [10.86, 9.65, 9.18], [6.92, 1.2, 2.26], [3.14, 4.93, 6.6], [3.29, 6.29, 3.91], [2.56, 2.3, 7.09], [4.78, 9.15, 4.03], [1.31, 0.79, 3.25], [3.18, 3.68, 9.56], [0.94, 4.67, 8.03], [2.58, 10.8, 8.4], [7.11, 7.69, 2.49], [0.33, 7.48, 10.72], [10.77, 8.37, 4.46], [8.16, 1.63, 7.33], [1.07, 6.51, 2.28], [5.06, 7.01, 6.03], [5.98, 5.86, 3.89], [5.27, 1.79, 7.06], [4.7, 0.87, 3.59], [8.22, 7.8, 10.49], [4.96, 5.65, 9.3], [7.31, 6.88, 7.82], [8.29, 10.4, 10.51], [7.19, 3.68, 1.96], [0.14, 10.57, 0.69], [2.83, 6.22, 10.62], [4.19, 4.47, 1.22], [5.01, 9.54, 7.3], [9.42, 0.42, 3.5], [8.21, 2.01, 10.61], [5.06, 2.29, 0.24], [6.36, 5.97, 0.54], [0.16, 1.37, 9.01], [2.45, 1.58, 10.46], [4.45, 7.45, 1.25], [6.06, 4.7, 6.72], [5.64, 8.4, 9.81], [8.95, 5.5, 1.18], [5.3, 0.19, 9.38], [3.01, 10.81, 5.54], [2.34, 3.18, 4.47], [2.1, 8.11, 5.72], [0.54, 5.35, 5.07], [5.04, 3.43, 4.45], [7.14, 0.05, 5.11], [10.53, 10.63, 6.32], [8.65, 5.86, 3.92], [2.78, 9.54, 10.73], [8.18, 9.92, 7.81], [8.81, 4.9, 6.43], [10.21, 4.45, 10.03], [10.45, 3.4, 2.81], [1.41, 3.7, 0.79], [2.86, 7.88, 8.34], [8.36, 2.89, 4.7], [7.65, 4.45, 8.94], [1.96, 8.97, 2.75]], "Sn": [[3.93, 8.68, 5.91], [4.48, 5.22, 5.16], [1.39, 7.03, 4.21], [6.29, 10.56, 3.4], [1.42, 3.86, 6.17], [1.33, 10.89, 10.08], [7.35, 5.61, 2.4], [6.52, 8.14, 0.63], [1.38, 2.74, 2.77], [9.8, 9.03, 10.88], [4.05, 9.43, 9.13]], "Zn": [[9.75, 4.39, 4.68], [0.96, 8.0, 8.77], [7.38, 8.53, 8.82], [7.52, 3.32, 6.52], [4.8, 7.36, 3.18]]}}, "density": {"method": "The volume that VASP's r²SCAN+rVV10 gave after the learned potential's quench.", "known_error": "It was 4% from the measured density (root mean square) in 45 oxide glasses and dense films.", "g_per_cm3": 6.53}, "thermal_conductivity": {"method": "Calculated by the harmonic theory of Allen and Feldman, in r²SCAN+rVV10 without spin, by our plane-wave PAW DFT code. That relaxed the cell's atoms again at its volume, to 0.003 eV/Å, and found its force constants by perturbation theory, at 500 eV and Γ. They were interpolated to 4×4×4 wavevectors, with the long-ranged forces of the Born charges. A mode's diffusivity sums its couplings to the others by the heat flux, and we gave that sum's delta function a Gaussian's standard deviation of 1 meV, which is four spacings of the lower half of the modes. The modes have Bose–Einstein statistics, and the structure is frozen at every temperature. Anharmonicity, the long free paths of sound waves, any electrons' heat and a film's interfaces are left out.", "known_error": "It usually reads low, and it failed its check on films. For about 55 bulk oxide glasses at room temperature, it gave a median 0.8 of the measured value, and 0.65 to 1.1 for eight in ten. About a quarter of those were measured as diffusivities, which we multiplied by our own heat capacities. For 19 oxide and nitride films the median was 0.8 too, but that range was 0.5 to 1.6, and it predicted the changes between one laboratory's films no better than assuming none. In–Zn and In–Ga–Zn oxides read 0.45 to 0.75, and no oxide of Hf or Zr could be checked. Other temperatures are nearly unchecked, and the cold values can be much lower still, as Si₃N₄'s was at 100 K.", "at_300_k_w_per_m_k": 0.745, "along_x_y_and_z_at_300_k_w_per_m_k": [0.752, 0.733, 0.749], "by_temperature_w_per_m_k": {"100 K": 0.414, "150 K": 0.547, "200 K": 0.638, "250 K": 0.701, "300 K": 0.745, "400 K": 0.798, "500 K": 0.826, "600 K": 0.843}}, "dielectric_response": {"method": "Perturbation theory in r²SCAN+rVV10 by our DFT code, on a shifted 2×2×2 mesh, with the ions' part from the harmonic modes at Γ. One soft mode can dominate that part in a cell.", "known_error": "These weren't themselves checked against measurements. In 356 oxide cells both constants were a median 2% above those of a method in VASP, whose static constant erred by about 25% against measured oxides. That one was 1.6 to 1.8 times too high for five of nine films with much La or Zr, and only 0.4 to 0.6 of the four highest measured constants, those of Nb₂O₅, SrTa₂O₆, LaLuO₃ and a bismuth borate.", "electronic_dielectric_constant": 4.32, "static_dielectric_constant": 14.9, "mean_born_charges_e": {"Ge": 3.73, "In": 3.3, "O": -2.1, "Sn": 4.03, "Zn": 2.21}}, "run_times": ["r²SCAN+rVV10 relaxation, perturbation theory with a field and Allen–Feldman sums in our DFT code (102 atoms): 776 s on 16 vCPUs (AMD EPYC)."]}